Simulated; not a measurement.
{"formula": "Ba6P3O", "space_group": "Cmc2_1", "property": "phonon spectrum", "method": {"name": "harmonic phonons by finite displacements in r²SCAN+rVV10", "program": "The DFT code for the forces and phonopy 4.13 for the interpolation, with our own scripts for the force constants and sums", "known_error": "In our tests on crystals that r²SCAN makes magnetic metals, the highest optical frequency at Γ, without any longitudinal shift, was typically 4% from the measured one and at worst 19% (12 crystals), but it gave a stable ferromagnet (hcp Co) a large imaginary mode in two programs."}, "notes": ["The force constants are from frozen waves at 6 distinct wavevectors, on a superlattice that is at least 15 Å across. The softest waves were calculated again with more k-points.", "The electrons are smeared by 0.15 eV, which weakens any anomaly that comes from the Fermi surface.", "The sums over the modes are given whether or not the crystal survives to each temperature, and leave out anharmonicity, thermal expansion, the electrons' part and the spins' part.", "The k-points can move a metal's low modes far: in our tests a denser mesh raised one by half in one metal, and made a large imaginary one real in another.", "The spectrum is that of this magnetic state, and weak moments that the real metal lacks could hide an instability.", "An instability that the Fermi surface causes between the calculated wavevectors could be missed, as could a weak one to a uniform strain.", "The Debye temperature is that of a Debye spectrum with the same mean frequency, and can lie far from the usual one, which rests on the sound waves.", "The dispersion's lines are in the reciprocal axes of the conventional cell, and run from Γ up to the wave that doubles the primitive cell. A point with * is interpolated, which is least sure for the lowest branches, and can make a real mode imaginary.", "Wavevectors q are in the reciprocal axes of the conventional cell. After ≡ comes the shortest equivalent one.", "The remaining notes are on the crystal's structure and ground state.", "r²SCAN+rVV10 can give a metal moments that are too large, or that the real one lacks, and can choose the wrong order."], "caution": "Some of these results are doubtful; see the notes after them.", "structure": {"cell": {"a": 12.426, "b": 15.492, "c": 7.507}, "sites": [["Ba", "4a", 0, 0.0365, 0], ["Ba", "4a", 0, 0.212, 0.4844], ["Ba", "8b", 0.1515, 0.2607, 0.9964], ["Ba", "8b", 0.1534, 0.4837, 0.4661], ["P", "4a", 0, 0.3796, 0.7447], ["P", "8b", 0.1817, 0.1051, 0.6967], ["O", "4a", 0, 0.1787, 0.1475]], "relaxed_in": "r²SCAN+rVV10", "starting_structure": "a calculated one from the Alexandria database"}, "values": {"has_imaginary_modes": false, "highest_frequency_cm-1": 324, "optical_frequencies_at_gamma_cm-1": [36, 42, 46, 50, 51, 52, 53, 54, 57, 59, 60, 65, 65, 67, 68, 68, 69, 75, 77, 81, 82, 82, 83, 88, 90, 91, 92, 99, 103, 105, 113, 131, 133, 144, 145, 146, 155, 161, 167, 169, 171, 172, 177, 180, 192, 193, 200, 202, 207, 214, 230, 257, 259, 269, 282, 318, 319], "frequencies_at_zone_boundary_cm-1": {"q = (1, 0, 0) ≡ (0, 1, 0)": [22, 28, 31, 31, 37, 38, 40, 42, 52, 53, 55, 57, 57, 58, 64, 68, 70, 74, 76, 76, 77, 78, 79, 80, 82, 83, 85, 85, 88, 94, 98, 102, 107, 109, 129, 131, 141, 148, 153, 155, 155, 164, 175, 176, 178, 178, 183, 191, 192, 196, 203, 213, 219, 220, 254, 260, 268, 287, 317, 318], "q = (1/2, 1/2, 0)": [25, 26, 30, 30, 44, 46, 46, 49, 50, 54, 54, 56, 60, 62, 63, 65, 65, 67, 70, 72, 74, 74, 75, 78, 79, 84, 88, 90, 92, 96, 98, 100, 107, 112, 128, 130, 145, 145, 151, 156, 157, 165, 171, 174, 176, 184, 184, 190, 190, 192, 204, 205, 222, 224, 255, 256, 268, 285, 317, 318], "q = (0, 0, 1/2)": [28, 28, 30, 30, 41, 41, 49, 49, 55, 55, 59, 59, 63, 63, 67, 67, 72, 72, 72, 72, 77, 77, 77, 77, 83, 83, 88, 88, 89, 89, 100, 100, 101, 101, 134, 134, 144, 144, 154, 154, 161, 161, 171, 171, 176, 176, 189, 189, 196, 196, 202, 202, 211, 211, 259, 259, 280, 280, 323, 323], "q = (1/2, 1/2, 1/2)": [33, 33, 44, 44, 45, 45, 49, 49, 54, 54, 57, 57, 62, 62, 65, 65, 69, 69, 71, 71, 72, 72, 81, 81, 83, 83, 86, 86, 90, 90, 96, 96, 101, 101, 130, 130, 146, 146, 151, 151, 164, 164, 169, 169, 181, 181, 188, 188, 196, 196, 205, 205, 209, 209, 258, 258, 280, 280, 324, 324], "q = (1, 0, 1/2)": [35, 35, 46, 46, 47, 47, 49, 49, 55, 55, 59, 59, 59, 59, 64, 64, 69, 69, 70, 70, 78, 78, 79, 79, 86, 86, 88, 88, 92, 92, 93, 93, 94, 94, 132, 132, 144, 144, 149, 149, 162, 162, 174, 174, 180, 180, 193, 193, 196, 196, 206, 206, 207, 207, 258, 258, 280, 280, 324, 324]}, "dispersion_cm-1": {"(ζ, 0, 0)": {"ζ = 0": [0, 0, 0, 36, 42, 46, 50, 51, 52, 53, 54, 57, 59, 60, 65, 65, 67, 68, 68, 69, 75, 77, 81, 82, 83, 83, 88, 91, 91, 92, 99, 103, 105, 113, 131, 133, 144, 145, 146, 155, 161, 167, 169, 171, 172, 177, 180, 191, 193, 200, 201, 207, 214, 230, 257, 259, 269, 282, 318, 319], "ζ = 1/2*": [17, 20, 36, 36, 41, 42, 46, 49, 50, 52, 57, 58, 60, 60, 64, 66, 68, 70, 70, 71, 76, 76, 77, 78, 80, 80, 84, 88, 91, 92, 99, 104, 109, 110, 127, 131, 143, 146, 151, 156, 157, 165, 171, 174, 176, 183, 185, 189, 190, 191, 199, 212, 217, 227, 255, 257, 268, 284, 317, 318], "ζ = 1": [22, 28, 31, 31, 37, 38, 40, 42, 52, 53, 55, 57, 57, 58, 64, 68, 70, 74, 76, 76, 77, 78, 79, 80, 82, 83, 85, 85, 88, 94, 98, 102, 107, 109, 129, 131, 141, 148, 153, 155, 155, 164, 175, 176, 178, 178, 183, 191, 192, 196, 203, 213, 219, 220, 254, 260, 268, 287, 317, 318]}, "(0, ζ, 0)": {"ζ = 0": [0, 0, 0, 36, 42, 46, 50, 51, 52, 53, 54, 57, 59, 60, 65, 65, 67, 68, 68, 69, 75, 77, 81, 82, 83, 83, 88, 91, 91, 92, 99, 103, 105, 113, 131, 133, 144, 145, 146, 155, 161, 167, 169, 171, 172, 177, 180, 191, 193, 200, 201, 207, 214, 230, 257, 259, 269, 282, 318, 319], "ζ = 1/2*": [11, 15, 33, 39, 40, 41, 42, 44, 48, 50, 55, 57, 61, 63, 65, 66, 66, 67, 72, 75, 76, 77, 78, 79, 84, 84, 88, 88, 92, 95, 97, 101, 105, 113, 129, 133, 142, 147, 150, 155, 157, 166, 173, 174, 176, 177, 180, 192, 193, 198, 205, 206, 216, 226, 255, 259, 268, 285, 317, 319], "ζ = 1": [22, 28, 31, 31, 37, 38, 40, 42, 52, 53, 55, 57, 57, 58, 64, 68, 70, 74, 76, 76, 77, 78, 79, 80, 82, 83, 85, 85, 88, 94, 98, 102, 107, 109, 129, 131, 141, 148, 153, 155, 155, 164, 175, 176, 178, 178, 183, 191, 192, 196, 203, 213, 219, 220, 254, 260, 268, 287, 317, 318]}, "(0, 0, ζ)": {"ζ = 0": [0, 0, 0, 36, 42, 46, 50, 51, 52, 53, 54, 57, 59, 60, 65, 65, 67, 68, 68, 69, 75, 77, 81, 82, 83, 83, 88, 91, 91, 92, 99, 103, 105, 113, 131, 133, 144, 145, 146, 155, 161, 167, 169, 171, 172, 177, 180, 191, 193, 200, 201, 207, 214, 230, 257, 259, 269, 282, 318, 319], "ζ = 1/4*": [15, 16, 33, 40, 45, 46, 47, 49, 50, 52, 55, 59, 59, 60, 60, 65, 70, 71, 71, 71, 72, 75, 82, 82, 83, 87, 87, 88, 93, 96, 98, 99, 102, 107, 133, 133, 144, 145, 149, 155, 160, 164, 170, 172, 173, 177, 184, 192, 192, 201, 201, 203, 212, 221, 258, 259, 272, 283, 320, 321], "ζ = 1/2": [28, 28, 30, 30, 41, 41, 49, 49, 55, 55, 59, 59, 63, 63, 67, 67, 72, 72, 72, 72, 77, 77, 77, 77, 83, 83, 88, 88, 89, 89, 100, 100, 101, 101, 134, 134, 144, 144, 154, 154, 161, 161, 171, 171, 176, 176, 189, 189, 196, 196, 202, 202, 211, 211, 259, 259, 280, 280, 323, 323]}}, "density_of_states": {"bin_width_cm-1": 20, "percent_of_modes": [1, 5, 15, 18, 14, 4, 3, 8, 8, 8, 6, 1, 3, 2, 2, 1, 2]}, "mean_frequency_cm-1": 125, "mean_frequency_by_element_cm-1": {"Ba": 78, "P": 172, "O": 265}, "debye_temperature_of_the_mean_frequency_K": 240, "widest_gap_cm-1": 30, "branch_groups": [{"branches": 34, "range_cm-1": [0, 113], "kinetic_energy_percent": {"Ba": 94}}, {"branches": 2, "range_cm-1": [127, 134], "kinetic_energy_percent": {"Ba": 79, "P": 20}}, {"branches": 18, "range_cm-1": [141, 230], "kinetic_energy_percent": {"P": 87, "Ba": 11}}, {"branches": 2, "range_cm-1": [254, 260], "kinetic_energy_percent": {"O": 85}}, {"branches": 2, "range_cm-1": [268, 287], "kinetic_energy_percent": {"O": 86}}, {"branches": 2, "range_cm-1": [317, 324], "kinetic_energy_percent": {"O": 90}}], "zero_point_energy_meV_per_atom": 23.2, "vibrational_free_energy_meV_per_atom": {"50 K": 22, "100 K": 15, "200 K": -13, "298 K": -52, "600 K": -216, "1000 K": -493}, "vibrational_entropy_J_per_K_mol_atoms": {"50 K": 8.2, "100 K": 18.9, "200 K": 33.5, "298 K": 42.9, "600 K": 60.0, "1000 K": 72.6}, "isochoric_heat_capacity_J_per_K_mol_atoms": {"50 K": 11.9, "100 K": 18.8, "200 K": 22.9, "298 K": 24.0, "600 K": 24.7, "1000 K": 24.9}, "isochoric_specific_heat_at_298_K_J_per_g_K": 0.257, "mean_on_site_force_constant_N_per_m": {"Ba": 62, "P": 57, "O": 70}, "rms_displacement_along_one_axis_at_298_K_Å": {"Ba": 0.132, "P": 0.134, "O": 0.142}, "rms_displacement_along_one_axis_at_0_K_Å": {"Ba": 0.044, "P": 0.061, "O": 0.07}, "rms_displacement_by_axis_at_298_K_Å": {"Ba": {"a": 0.137, "b": 0.133, "c": 0.126}, "P": {"a": 0.139, "b": 0.133, "c": 0.129}, "O": {"a": 0.158, "b": 0.142, "c": 0.123}}}, "ground_state": {"method": "r²SCAN+rVV10", "program": "dft", "energy_above_hull_meV_per_atom": 58, "magnetic_order": "ferromagnetic", "kind_of_order_is_decided_in_this_method": false}, "notes_on_the_results": {"notes": ["Those differ slightly, which adds to the error of any difference between the runs, and can by itself fail a check.", "The zone's boundary is listed only where a wave doubles the cell. The softest mode there has 87% of its kinetic energy on Ba and 13% on P, and moves the atoms mostly along a. P moves furthest.", "It's calculated as a metal, without LO–TO splitting, so if the real crystal has a gap, the top of each band of modes may be too low.", "The forces are those of its calculated ferromagnetic order at 0 K.", "The remaining notes are on the crystal's structure and ground state.", "The magnetic order is undecided, since a rougher run with opposed spins, which are slight within the atomic spheres, ended near or below parallel spins and wasn't followed up."]}, "run_times": {"this_property": ["r²SCAN+rVV10 single point, 147 runs (spin-polarised): from 38 s (20 atoms, 64 k-points) to 4.2 min (40 atoms, 32 k-points) on 16 vCPUs, summing to 5.2 h.", "r²SCAN+rVV10 single point, 17 runs (40 atoms, 96 k-points, spin-polarised): 33 to 46 min each on 16 vCPUs (AMD EPYC), summing to 12 h.", "phonopy, phonon spectrum and thermal properties from given force constants (20 atoms): 2 s on 4 vCPUs (AMD EPYC).", "phonopy, phonon density of states from given force constants (20 atoms): 2 s on 4 vCPUs (AMD EPYC).", "phonopy, phonon dispersion from given force constants (20 atoms): 1 s on 4 vCPUs (AMD EPYC).", "Together these used 267 vCPU-hours."]}}